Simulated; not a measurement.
{"formula": "C6H5O7PSSn2", "space_group": "P-1", "property": "one free layer's structure and bands, and the energy to peel it off the crystal", "method": {"name": "r²SCAN+rVV10, with HSE06 for the gap that is marked so", "program": "dft", "known_error": "In our tests its exfoliation energies lay within the wide scatter of measurements for three crystals and 35% under the one measurement for a fourth, the gaps of 11 monolayers were on average a fifth narrower than tunnelling spectra give on a substrate (which itself narrows them), and the ionisation energies of three dichalcogenides were within 0.15 eV of the usual values on a substrate, so that with the narrow gaps their affinities came out 0.4 to 0.6 eV too large, while wide-gap BN's ionisation energy was 1.5 eV too small. Those tests were all without HSE06."}, "notes": ["Here k is in the reciprocal vectors of the layer's cell.", "The layer's other figures leave out spin–orbit coupling.", "The shortest contact between the crystal's layers is H–O.", "The layer was relaxed with about 14 Å of vacuum between its images, keeping its symmetry, and wasn't tested for distortions or unstable vibrations. Its cell is converged to about 0.3% by its stress, with any steps made between relaxations in fixed cells.", "The space group and the ground state are the bulk crystal's, as are the sizes of the errors in the later notes, though their warnings about the method hold for the layer too.", "The remaining notes are on the crystal's structure and ground state.", "The gap in r²SCAN+rVV10 is typically 20 to 30% too narrow, by our tests."], "caution": "Some of these results are doubtful; see the notes after them.", "values": {"exfoliation_energy_meV_per_Å2": 13.2, "exfoliation_energy_meV_per_atom": 31, "exfoliation_energy_without_relaxing_the_layer_meV_per_Å2": 16.0, "layer_band_gap_eV": 3.89, "layer_gap_is_direct": null, "layer_least_direct_gap_eV": 3.95, "layer_least_direct_gap_at": "k = (0.5, 0)", "layer_band_gap_hse06_eV": 4.6, "layer_band_gap_with_spin_orbit_eV": 3.89, "layer_ionisation_energy_eV": 6.41, "layer_electron_affinity_eV": 2.51, "layer_magnetic_order": "none", "layer_thickness_between_outermost_nuclei_Å": 4.09, "layer_strain_when_freed_percent": {"least": -3.0, "greatest": 1.4}, "layer_spacing_in_the_crystal_Å": 5.34, "shortest_contact_between_layers_Å": 2.63}, "structure": {"free_layer": {"layer_group_in_its_standard_setting": "p-1", "cell": {"a": 9.302, "b": 11.553, "gamma": 110.23}, "columns": ["element", "x", "y", "height_Å"], "atoms": [["Sn", 0.2141, 0.0418, -2.046], ["Sn", 0.7225, 0.0268, -1.337], ["Sn", 0.2775, 0.9732, 1.337], ["Sn", 0.7859, 0.9582, 2.046], ["H", 0.533, 0.4694, -2.022], ["H", 0.6788, 0.6938, -1.833], ["H", 0.0333, 0.3797, -1.161], ["H", 0.1809, 0.6042, -0.978], ["H", 0.3694, 0.8982, -0.921], ["H", 0.6306, 0.1018, 0.921], ["H", 0.819, 0.3958, 0.978], ["H", 0.9667, 0.6203, 1.161], ["H", 0.3212, 0.3062, 1.833], ["H", 0.467, 0.5306, 2.022], ["C", 0.6287, 0.5035, -1.341], ["C", 0.7112, 0.6287, -1.231], ["C", 0.6697, 0.4211, -0.547], ["C", 0.1279, 0.4131, -0.464], ["C", 0.21, 0.5384, -0.362], ["C", 0.8336, 0.6707, -0.337], ["C", 0.1664, 0.3293, 0.337], ["C", 0.79, 0.4616, 0.362], ["C", 0.8721, 0.5869, 0.464], ["C", 0.3303, 0.5789, 0.547], ["C", 0.2888, 0.3713, 1.231], ["C", 0.3713, 0.4965, 1.341], ["P", 0.9418, 0.8323, -0.226], ["P", 0.0582, 0.1677, 0.226], ["O", 0.0176, 0.876, -1.57], ["O", 0.4373, 0.2445, -1.521], ["O", 0.6826, 0.2129, -1.346], ["O", 0.9493, 0.1504, -0.961], ["O", 0.3404, 0.9702, -0.721], ["O", 0.4625, 0.7872, -0.675], ["O", 0.1729, 0.0999, -0.082], ["O", 0.8271, 0.9001, 0.082], ["O", 0.5375, 0.2128, 0.675], ["O", 0.6596, 0.0298, 0.721], ["O", 0.0507, 0.8496, 0.961], ["O", 0.3174, 0.7871, 1.346], ["O", 0.5627, 0.7555, 1.521], ["O", 0.9824, 0.124, 1.57], ["S", 0.5712, 0.2606, -0.689], ["S", 0.4288, 0.7394, 0.689]], "relaxed_in": "r²SCAN+rVV10"}, "bulk_crystal": {"cell": {"a": 6.904, "b": 8.318, "c": 9.978, "alpha": 81.28, "beta": 87.04, "gamma": 75.29}, "sites": [["Sn", "2i", 0.1385, 0.1167, 0.3516], ["Sn", "2i", 0.3127, 0.3425, 0.5777], ["H", "2i", 0.0566, 0.6998, 0.4522], ["H", "2i", 0.1578, 0.8957, 0.1313], ["H", "2i", 0.2683, 0.4335, 0.9655], ["H", "2i", 0.2554, 0.0392, 0.9113], ["H", "2i", 0.3757, 0.5744, 0.7479], ["C", "2i", 0.2046, 0.6576, 0.0593], ["C", "2i", 0.2036, 0.8267, 0.0464], ["C", "2i", 0.2664, 0.5654, 0.9531], ["C", "2i", 0.2589, 0.9067, 0.9238], ["C", "2i", 0.3168, 0.8165, 0.8147], ["C", "2i", 0.3239, 0.6457, 0.831], ["P", "2i", 0.3756, 0.9223, 0.6532], ["O", "2i", 0.0586, 0.2973, 0.4867], ["O", "2i", 0.0901, 0.3476, 0.7706], ["O", "2i", 0.1461, 0.3858, 0.1981], ["O", "2i", 0.2112, 0.9316, 0.5522], ["O", "2i", 0.2428, 0.5871, 0.3222], ["O", "2i", 0.3995, 0.0917, 0.6803], ["O", "2i", 0.4218, 0.1812, 0.3972], ["S", "2i", 0.1221, 0.5612, 0.2146]], "relaxed_in": "r²SCAN+rVV10", "starting_structure": "a measured one from the Crystallography Open Database"}}, "ground_state": {"method": "r²SCAN+rVV10", "program": "dft", "energy_above_hull_meV_per_atom": 237, "magnetic_order": "none"}, "notes_on_the_results": {"notes": ["The layer's gap comes out indirect, with its valence top at k = (0, 0.5) and its conduction bottom at k = (0.5, 0), but by under 0.1 eV, too little for the method to settle.", "In HSE06, by the DFT code, at the same positions and without spin–orbit coupling, the layer's gap is 4.60 eV, direct or nearly so. The crystal's gap in HSE06 is 4.18 eV.", "In the DFT code's r²SCAN+rVV10, the layer's gap is 3.89 eV with spin–orbit coupling and 3.89 eV without."]}, "run_times": {"this_property": ["r²SCAN+rVV10 single point, 18 runs (44 atoms): from 7 s (30 k-points) to 15 s (6 k-points, cell with vacuum) on 16 vCPUs (AMD EPYC), summing to 3.4 min.", "r²SCAN+rVV10 relaxation in a fixed cell, 11 runs (44 atoms): from 20 s (30 k-points, 9 steps) to 55 s (6 k-points, cell with vacuum, 13 steps) on 16 vCPUs (AMD EPYC), summing to 6.3 min.", "r²SCAN+rVV10 single point with band energies, 6 runs (44 atoms, 6 k-points, cell with vacuum): from 23 s (bands at 15 k-points) to 75 s (bands at 60 k-points) on 16 vCPUs (AMD EPYC), summing to 5.5 min.", "HSE06 single point with band energies (44 atoms, 4 k-points, bands at 2 k-points, cell with vacuum): 60 s on 32 vCPUs (AMD EPYC).", "HSE06 single point with band energies (44 atoms, 12 k-points, bands at 1 k-point): 23 s on 16 vCPUs (AMD EPYC).", "r²SCAN+rVV10+SOC single point with band energies (44 atoms, 6 k-points, bands at 13 k-points, cell with vacuum): 71 s on 16 vCPUs (AMD EPYC).", "Together these used 5.0 vCPU-hours."]}}